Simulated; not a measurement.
{"formula": "NiRhB", "space_group": "F-43m", "property": "relaxed structure and formation energy", "method": {"name": "r²SCAN", "program": "dft", "known_error": "On alloys and other crystals with few anions or none in our tests, it missed measured formation enthalpies by 0.05 eV per atom and volumes by 1.5% on average. Its competing phases and elements may have used any of our builds. Put on one zero, their energies agreed within 0.13 meV per atom in nine of ten, but about one magnetic run in fifty ended in another state."}, "notes": ["A learned potential took the relaxation's first steps, and DFT finished it. No distortion of lower symmetry was looked for, except any that an order of spins or orbitals brings, so the crystal may be unstable against one.", "The hull is built from a list of measured and predicted phases of these elements, in the same method. Most of those were relaxed by a learned potential and then loosely by DFT, which in a few left the potential's cell as it was.", "In our tests the cohesive energies of 22 transition metals missed by 0.4 eV per atom on average, and a compound carries its elements' errors in proportion.", "The states at the Fermi level are averaged over about 0.1 eV.", "The formation energy is relative to ferromagnetic fcc Ni, fcc Rh and α-rhombohedral B."], "structure": {"cell": {"a": 5.032}, "sites": [["Ni", "4a", 0, 0, 0], ["Rh", "4b", 0.5, 0.5, 0.5], ["B", "4c", 0.25, 0.25, 0.25]], "relaxed_in": "r²SCAN", "before_relaxation": {"source": "a calculated one from the Alexandria database", "space_group": "F-43m", "cell": {"a": 5.079}, "sites": [["Ni", "4a", 0, 0, 0], ["Rh", "4b", 0.5, 0.5, 0.5], ["B", "4c", 0.25, 0.25, 0.25]]}}, "values": {"formation_energy_eV_per_atom": -0.277, "energy_above_hull_meV_per_atom": 39, "cohesive_energy_eV_per_atom": 5.71, "band_gap_eV": 0.0, "states_at_fermi_level_per_eV_per_atom": 0.68, "unenhanced_sommerfeld_coefficient_mJ_per_K2_per_mol_of_atoms": 1.6, "density_g_per_cm3": 8.99, "volume_Å3_per_atom": 10.62, "magnetic_order": "none", "dimensions_of_bonding": 3, "is_polar": false, "nearest_neighbours_Å": {"Ni–B": 2.18, "Rh–B": 2.18}, "neighbours": {"Ni": "4 B at 2.18 Å and 6 Rh at 2.52 Å [NiB₄ tetrahedron]", "Rh": "4 B at 2.18 Å and 6 Ni at 2.52 Å [RhB₄ tetrahedron]", "B": "4 Rh at 2.18 Å and 4 Ni at 2.18 Å [BRh₄Ni₄ cube]"}, "shortest_distances_of_other_pairs_Å": {"Ni–Ni": 3.56, "Rh–Rh": 3.56}, "lowest_mixture_of_other_formulas": [{"formula": "Rh3B2", "space_group": "P6_3/mmc", "share_of_atoms": 0.556, "formation_energy_eV_per_atom": -0.376, "structure_is_from": "our own calculations"}, {"formula": "Ni3B", "space_group": "Pnma", "share_of_atoms": 0.444, "formation_energy_eV_per_atom": -0.241, "structure_is_from": "the Materials Project"}], "energy_above_that_mixture_meV_per_atom": 39}, "notes_on_the_results": {"notes": ["Another structure of this formula, one from Alexandria in space group C2/m, lies 3 meV per atom above the crystal, which counts as a tie, and its volume is about 6% smaller.", "No lower state came from starting with parallel or opposed spins."]}, "run_times": {"relaxation_and_ground_state": ["The learned potential PET-OMat, first guess at the structure, which DFT may not use (3 atoms): 11 s on 4 vCPUs (AMD EPYC).", "r²SCAN single point, 8 runs: from 3 s (3 atoms, 1,024 k-points, light settings) to 12 s (6 atoms, 512 k-points, spin-polarised, light settings) on 4 vCPUs, summing to 49 s.", "r²SCAN relaxation, 2 runs (3 atoms): 5 s (11×11×11 k-mesh, 5 steps) and 14 s (19×19×19 k-mesh, 4 steps) on 4 vCPUs.", "r²SCAN single point with band energies (3 atoms, 11×11×11 k-mesh, bands at 199 k-points): 5 s on 4 vCPUs (AMD EPYC).", "Together these used 5.6 vCPU-minutes."]}}